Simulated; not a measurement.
{"formula": "Zr2Br3Cl3", "space_group": "Pm", "property": "refractive index and optical absorption", "method": {"name": "r²SCAN+rVV10 by independent particles, moved to HSE06's gap, without excitons, local fields, phonons or spin–orbit coupling", "program": "dft", "known_error": "In our tests on 54 crystals with direct gaps over 1.2 eV, it missed the refractive index measured below the gap by 3% on average, while Abbe numbers were about a quarter too high, and absorption near the edge was often only half the measured."}, "notes": ["Coordinates of k are in the reciprocal axes of the conventional cell."], "caution": "Some of these results are doubtful; see the notes after them.", "structure": {"cell": {"a": 6.455, "b": 6.149, "c": 6.59, "beta": 118.59}, "sites": [["Zr", "2c", 0, 0.2614, 0], ["Br", "1a", 0.0131, 0, 0.6757], ["Br", "1a", 0.3319, 0, 0.3251], ["Br", "1b", 0.6597, 0.5, 0.6693], ["Cl", "1a", 0.6944, 0, 0.0087], ["Cl", "1b", 0.3202, 0.5, 0.0026], ["Cl", "1b", 0.9904, 0.5, 0.3094]], "relaxed_in": "r²SCAN+rVV10", "starting_structure": "a calculated one from the Open Quantum Materials Database"}, "values": {"refractive_index_at_long_wavelengths": 2.68, "electronic_permittivity": 8.21, "refractive_index_at_589_nm": 1.6, "refractive_index_at_589_nm_by_polarisation": {"along b": 0.79, "at 18° from a": 1.97, "at 47° from c": 2.04}, "birefringence_at_long_wavelengths": 2.174, "birefringence_at_589_nm": 1.252, "abbe_number": null, "onset_of_direct_absorption_at_1_per_μm_eV": 1.23, "onset_above_band_gap_eV": 0.28, "onset_of_direct_absorption_at_10_per_μm_eV": 1.31, "direct_absorption_at_589_nm_per_μm": 23, "efficiency_of_an_ideal_solar_cell_0.5_μm_thick_by_direct_absorption_percent": 24.1}, "ground_state": {"method": "r²SCAN+rVV10", "program": "dft", "energy_above_hull_meV_per_atom": 9, "magnetic_order": "none"}, "notes_on_the_results": {"notes": ["Every transition is moved up by 0.55 eV, which makes the least direct gap 1.08 eV, as in HSE06. The band gap in HSE06 is 0.94 eV, and without phonons nothing is absorbed between the two.", "The transition across r²SCAN+rVV10's least direct gap, at the zone-boundary point k = (0, 0.5, 0.5), is forbidden or nearly so: its Kane energy 2|p|²/m is under 0.01 eV. The first transition at that point whose mean Kane energy is 1 eV or more lies 0.34 eV higher.", "Some polarisation reaches 1 per μm at 1.20 eV, and at 3.39 eV all of them do, a spread of 2.19 eV. The first polarisation lies along b and the last at 12° from a, 90° apart.", "Up to 8 eV, the mean ε₂, smoothed by 0.1 eV, has peaks of 23 at 1.4 eV, 4.1 at 5.4 eV and 4.9 at 7.4 eV.", "Light of 589 nm lies above the direct gap, so the index there is the real part of a complex one, which we haven't tested and which can change fast with the wavelength. The mean index doesn't rise from 656 nm to 486, where it is 1.73 and 1.51, so it has no Abbe number.", "The mean indices, the absorption, its onsets and the efficiency are from n and k averaged over the three principal polarisations, whose permittivities are the eigenvalues of the complex tensor. The electronic permittivity is the mean of those eigenvalues in the static limit, and so needn't be the mean index squared. At 589 nm the three polarisations have indices of 0.79, 1.97 and 2.04, and coefficients 4πk/λ of 68, 0.26 and 0.27 per μm. The onsets that are given for single polarisations are for linear ones, which needn't be these. Where the polarisations differ much, a real film or powder can be far from their mean, depending on its grains' size and orientation. For the first polarisation, ε₁ is negative, and a flat face would reflect 77% of the light, so the coefficient says how fast light dies away inside the crystal, and not how much of a beam is absorbed. Strong transitions at lower photon energies push at least one polarisation's ε₁ near or below zero there. Local fields and those transitions' lifetimes would move and weaken that resonance, so the values at this wavelength are only rough.", "Sunlight (AM1.5G) offers 51.2 mA/cm² above the band gap of 0.94 eV, of which a film 500 nm thick on a mirror, with no reflection at its front, absorbs 40.2 by direct transitions. With only the radiative loss of a perfect absorber with that gap, a film's efficiency would be 24.1%. That is as uncertain as the absorption near the edge.", "The shift exceeds the gap that it corrects, so the strength of the absorption near the edge is uncertain. Local fields would lower the index and the absorption most for light polarised perpendicular to its chains.", "The onsets share the error of HSE06's gap. In our tests on 27 semiconductors to which it gave under 1 eV, HSE06 missed the measured gap by 0.2 eV on average.", "The remaining notes are on the crystal's structure and ground state.", "In r²SCAN+rVV10, a gap as narrow as this crystal's is often half the real one, or less."]}, "run_times": {"this_property": ["HSE06 single point with band energies (8 atoms, 72 k-points, bands at 5 k-points): 44 s on 16 vCPUs (Intel Xeon).", "r²SCAN+rVV10 single point with independent-particle optics (8 atoms, 144 k-points, 85 bands, k·p interpolation between the k-points): 96 s on 4 vCPUs (Intel Xeon).", "r²SCAN+rVV10 single point with independent-particle optics (8 atoms, 144 k-points, 1 k-point for the optics, 24 empty bands): 44 s on 4 vCPUs (Intel Xeon).", "Together these used 21 vCPU-minutes."]}}